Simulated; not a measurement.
{"formula": "Cr2Pt6B", "space_group": "Fm-3m", "property": "magnetocrystalline anisotropy and orbital moments", "method": {"name": "r²SCAN with spin–orbit coupling, by second variation with a local stand-in for r²SCAN's exchange–correlation kernel in the spins' response", "program": "dft", "known_error": "We haven't tested its orbital moments against measurements."}, "notes": ["Orbital moments are means over a site's atoms, within atomic spheres, in second variation, and positive where parallel to the atom's spin.", "The finest k-mesh has 343 points, with 81 empty bands and a smearing of 0.1 eV.", "The remaining notes are on the crystal's structure and ground state.", "r²SCAN puts the magnetic metals Cr, Fe and Co too low in energy beside many of their compounds, so one that has been made can seem unstable, most of all where that element is among its competing phases.", "r²SCAN can give a metal moments that are too large, or that the real one lacks, and can choose the wrong order."], "values": {"anisotropy_constant_MJ_per_m3": null, "spin_magnetisation_T": 0.66, "orbital_moments_μB": {"spins along a": {"Cr": 0.094, "Pt": -0.048, "B": 0.004}}}, "structure": {"cell": {"a": 8.049}, "sites": [["Cr", "8c", 0.25, 0.25, 0.25], ["Pt", "24e", 0.2574, 0, 0], ["B", "4a", 0, 0, 0]], "relaxed_in": "r²SCAN", "starting_structure": "a calculated one from the Alexandria database"}, "ground_state": {"method": "r²SCAN", "program": "dft", "energy_above_hull_meV_per_atom": 33, "magnetic_order": "ferromagnetic"}, "notes_on_the_results": {"notes": ["Spin–orbit coupling is added to the collinear state by second variation. In r²SCAN the spin moments within atomic spheres are Cr 3.52 μB.", "The crystal and its order are cubic, so to second order in the coupling no direction is favoured. The fourth-order constant that is left isn't calculated. In a metal it is usually some hundredths of a MJ/m³, but can be much more where an atom has a large orbital moment."]}, "run_times": {"this_property": ["r²SCAN single point with force-theorem magnetic anisotropy (9 atoms, 7×7×7 k-mesh, spin-polarised): 30 s on 4 vCPUs (AMD EPYC)."]}}